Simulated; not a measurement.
{"formula": "Y2MgN", "space_group": "P6_3/mmc", "property": "relaxed structure and formation energy", "method": {"name": "r²SCAN", "program": "dft", "known_error": "On compounds other than oxides and halides in our tests, it missed measured formation enthalpies by 0.06 eV per atom and volumes by 1.6% on average. Its competing phases and elements may have used any of our builds. Put on one zero, their energies agreed within 0.13 meV per atom in nine of ten, but about one magnetic run in fifty ended in another state."}, "notes": ["A learned potential took the relaxation's first steps, and DFT finished it. No distortion of lower symmetry was looked for, except any that an order of spins or orbitals brings, so the crystal may be unstable against one.", "The hull is built from a list of measured and predicted phases of these elements, in the same method. Most of those were relaxed by a learned potential and then loosely by DFT, which in a few left the potential's cell as it was.", "In our tests the cohesive energies of 22 transition metals missed by 0.4 eV per atom on average, and a compound carries its elements' errors in proportion.", "The states at the Fermi level are averaged over about 0.1 eV.", "The formation energy is relative to hcp Y (ferromagnetic in r²SCAN, unlike the real metal; the moments lower that metal by about 40 meV per Y atom), hcp Mg and N₂ molecules.", "Our list of phases has no other structure of this formula, so none was compared."], "caution": "Some of these results are doubtful; see the notes after them.", "structure": {"cell": {"a": 3.478, "c": 16.866}, "sites": [["Y", "4f", "1/3", "2/3", 0.5788], ["Mg", "2c", "1/3", "2/3", 0.25], ["N", "2a", 0, 0, 0]], "relaxed_in": "r²SCAN", "before_relaxation": {"source": "a calculated one from the Alexandria database", "space_group": "P6_3/mmc", "cell": {"a": 3.498, "c": 16.794}, "sites": [["Y", "4f", "1/3", "2/3", 0.5798], ["Mg", "2c", "1/3", "2/3", 0.25], ["N", "2a", 0, 0, 0]]}}, "values": {"formation_energy_eV_per_atom": -0.923, "energy_above_hull_meV_per_atom": 112, "cohesive_energy_eV_per_atom": 4.61, "band_gap_eV": 0.0, "states_at_fermi_level_per_eV_per_atom": 0.4, "unenhanced_sommerfeld_coefficient_mJ_per_K2_per_mol_of_atoms": 0.94, "density_g_per_cm3": 4.06, "volume_Å3_per_atom": 22.09, "magnetic_order": "antiferromagnetic", "kind_of_order_is_decided_in_this_method": true, "net_moment_μB_per_formula_unit": 0.0, "dimensions_of_bonding": 3, "is_polar": false, "nearest_neighbours_Å": {"Y–N": 2.41, "Mg–Mg": 3.48}, "neighbours": {"Y": "3 N at 2.41 Å, 9 Y (3 at 3.33 and 6 at 3.48 Å) and 3 Mg at 3.52 Å", "Mg": "6 Mg at 3.48 Å and 6 Y at 3.52 Å [anticuboctahedron]", "N": "6 Y at 2.41 Å [NY₆ octahedron]"}, "lowest_mixture_of_other_formulas": [{"formula": "YMg", "space_group": "Pm-3m", "share_of_atoms": 0.5, "formation_energy_eV_per_atom": -0.112, "structure_is_from": "the Materials Project"}, {"formula": "YN", "space_group": "Fm-3m", "share_of_atoms": 0.5, "formation_energy_eV_per_atom": -1.959, "structure_is_from": "the Materials Project"}], "energy_above_that_mixture_meV_per_atom": 112}, "notes_on_the_results": {"notes": ["Through its 3 N, Y shares edges with 3 Y, and corners with 9 Y (Y–N–Y 92 to 180°). That count leaves out Mg.", "Only some starts reach its moments, and DFT often gives such a metal moments that the real one lacks, so this one's may not be real."]}, "run_times": {"relaxation_and_ground_state": ["The learned potential PET-MAD, first guess at the structure, which DFT may not use (8 atoms): 10 s on 4 vCPUs (Intel Xeon).", "r²SCAN single point, 12 runs: from 5 s (8 atoms, 300 k-points, light settings) to 33 s (16 atoms, 150 k-points, spin-polarised, light settings) on 4 vCPUs, summing to 3.1 min.", "r²SCAN relaxation (8 atoms, 363 k-points, spin-polarised, 5 steps): 5 s on 16 vCPUs (AMD EPYC).", "r²SCAN relaxation, 3 runs (8 atoms): from 13 s (363 k-points, 5 steps) to 31 s (363 k-points, spin-polarised, 4 steps) on 4 vCPUs (Intel Xeon 6975P-C), summing to 62 s.", "r²SCAN single point with band energies (8 atoms, 588 k-points, bands at 168 k-points, spin-polarised): 27 s on 4 vCPUs (AMD EPYC).", "Together these used 20 vCPU-minutes."]}}